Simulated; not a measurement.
{"formula": "Cs2LiMn(CN)6", "space_group": "C2/m", "property": "band gap", "method": {"name": "HSE06, without phonons or spin–orbit coupling", "program": "dft", "known_error": "In our tests on 44 magnetic insulators of 3d metals, HSE06 missed the measured gap, mostly an edge of absorption, by 0.7 eV on average, and was usually too wide."}, "notes": ["The least direct gap is taken within one spin.", "HSE06 can hold up moments and open a false gap in a compound that is really a metal, as many with one d electron or a mixed valence are.", "Coordinates of k are in the reciprocal axes of the conventional cell.", "The remaining notes are on the crystal's structure and ground state.", "The crystal's structure is within 0.1 Å of space group I4/m.", "r²SCAN can choose the wrong magnetic order, or give one to a crystal that really has none."], "caution": "The crystal's structure or ground state is in some doubt; see the notes after the results.", "values": {"band_gap_eV": 2.41, "gap_type": "indirect", "valence_top_at": "zone-boundary point k = (0, 1, 0)", "conduction_bottom_at": "Γ", "least_direct_gap_eV": 2.46, "least_direct_gap_at": "zone-boundary point k = (0, 1, 0)"}, "structure": {"cell": {"a": 10.523, "b": 10.662, "c": 7.438, "beta": 134.8}, "sites": [["Cs", "4g", 0, 0.2488, 0], ["Li", "2c", 0, 0, 0.5], ["Mn", "2d", 0, 0.5, 0.5], ["C", "4h", 0, 0.3162, 0.5], ["C", "4i", 0.2882, 0, 0.4458], ["C", "4i", 0.3403, 0, 0.1303], ["N", "4h", 0, 0.2069, 0.5], ["N", "4i", 0.1629, 0, 0.4139], ["N", "4i", 0.2474, 0, 0.9122]], "relaxed_in": "r²SCAN", "starting_structure": "a measured one from the Crystallography Open Database"}, "ground_state": {"method": "r²SCAN", "program": "dft", "energy_above_hull_meV_per_atom": 161, "band_gap_eV": 0.57, "magnetic_order": "ferromagnetic", "kind_of_order_is_decided_in_this_method": false}, "notes_on_the_results": {"notes": ["Both edges belong to the minority spin.", "The remaining notes are on the crystal's structure and ground state.", "The starting structure has space group Fm-3m with 16 atoms in the primitive cell.", "The magnetic order is undecided, since the lowest states are too close to rank with confidence.", "The gap depends on the order: in r²SCAN and on the same k-points, another state, with opposed spins and no net moment, has a gap that is 0.16 eV wider."]}, "run_times": {"this_property": ["HSE06 single point with band energies (16 atoms, 3×3×3 k-mesh, bands at 7 k-points, spin-polarised): 4.2 min on 16 vCPUs (Intel Xeon).", "PBEsol+U single point (16 atoms, 12 k-points, spin-polarised): 12 s on 4 vCPUs (Intel Xeon).", "PBEsol+U single point (16 atoms, 12 k-points, spin-polarised): 5 s on 16 vCPUs (Intel Xeon).", "PBEsol+U search for the lowest filling of the orbitals (16 atoms, 12 k-points, spin-polarised, light settings): 86 s on 4 vCPUs (Intel Xeon).", "HSE06 single point with band energies (16 atoms, 3×3×3 k-mesh, bands at 7 k-points, spin-polarised): 7.4 min on 16 vCPUs (Intel Xeon).", "Together these used 3.2 vCPU-hours."]}}